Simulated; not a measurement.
{"formula": "SiC", "space_group": "R3m", "property": "orbital make-up of the electronic states", "method": {"name": "r²SCAN, with Löwdin's projections of the states", "program": "our DFT code", "known_error": "In our tests on 61 crystals, our DFT code and VASP agreed within 0.05 eV on a centre and 1 point on a share nine times in ten, but another choice of orbitals often changes a share by 10 to 60% of itself, and typically moves a centre by 0.1 eV, or by 0.3 for an early metal's d and 0.7 for a metal's p."}, "notes": ["Our DFT code projects the states on free atoms' orbitals, made orthogonal by Löwdin's method, and our own script averages over energy, so counts and shares are approximate.", "A shell's centre is the mean energy of the middle 80% of its filled states, over all its element's atoms, and its marks are the means around their 10% and 90% points. Its count includes its share of the bonds, so a formally empty shell has one too.", "Energies are from the valence-band top, and states are counted down to −17 eV. A shell may have gaps between its marks, so its centre is a mean and needn't be a level. Weight in a distant band can pull a mark far out, and the centre too.", "The shares of the highest filled and the lowest empty state are means over any states that are degenerate with them. Those within 0.3 eV can differ, since a flatter band nearby can outweigh that state.", "The remaining notes are on the crystal's structure and ground state.", "The gap in r²SCAN is typically 20 to 30% too narrow, by our tests."], "caution": "Some of these results are doubtful; see the notes after them.", "structure": {"cell": {"a": 3.078, "c": 128.457}, "sites": [["Si", "3a", 0, 0, 0], ["Si", "3a", 0, 0, 0.0392], ["Si", "3a", 0, 0, 0.0784], ["Si", "3a", 0, 0, 0.1177], ["Si", "3a", 0, 0, 0.1569], ["Si", "3a", 0, 0, 0.1961], ["Si", "3a", 0, 0, 0.2353], ["Si", "3a", 0, 0, 0.2745], ["Si", "3a", 0, 0, 0.3138], ["Si", "3a", 0, 0, 0.3922], ["Si", "3a", 0, 0, 0.4706], ["Si", "3a", 0, 0, 0.549], ["Si", "3a", 0, 0, 0.6275], ["Si", "3a", 0, 0, 0.6863], ["Si", "3a", 0, 0, 0.7647], ["Si", "3a", 0, 0, 0.8432], ["Si", "3a", 0, 0, 0.9216], ["C", "3a", 0, 0, 0.0147], ["C", "3a", 0, 0, 0.0539], ["C", "3a", 0, 0, 0.0931], ["C", "3a", 0, 0, 0.1324], ["C", "3a", 0, 0, 0.1716], ["C", "3a", 0, 0, 0.2108], ["C", "3a", 0, 0, 0.25], ["C", "3a", 0, 0, 0.2892], ["C", "3a", 0, 0, 0.3285], ["C", "3a", 0, 0, 0.4069], ["C", "3a", 0, 0, 0.4854], ["C", "3a", 0, 0, 0.5638], ["C", "3a", 0, 0, 0.6422], ["C", "3a", 0, 0, 0.701], ["C", "3a", 0, 0, 0.7795], ["C", "3a", 0, 0, 0.8579], ["C", "3a", 0, 0, 0.9363]], "relaxed_in": "r²SCAN", "starting_structure": "a measured one from the Crystallography Open Database"}, "values": {"filled_shells": {"Si 3p": {"electrons_per_atom": 2.0, "centre_eV": null, "lower_mark_eV": null, "upper_mark_eV": -1.8}, "C 2p": {"electrons_per_atom": 3.8, "centre_eV": -3.68, "lower_mark_eV": -7.7, "upper_mark_eV": -1.1}}, "shares_within_0.3_eV_of_the_valence_band_top_percent": {"C 2p": 89, "Si 3p": 7, "the rest": 4}, "shares_within_0.3_eV_of_the_conduction_band_bottom_percent": {"Si 3p": 48, "C 2p": 7, "the rest": 45}, "shares_of_the_highest_filled_state_percent": {"C 2p": 92, "Si 3p": 4, "the rest": 4}, "shares_of_the_lowest_empty_state_percent": {"Si 3p": 49, "C 2p": 5, "the rest": 46}}, "ground_state": {"method": "r²SCAN", "program": "our DFT code", "energy_above_hull_meV_per_atom": 0, "magnetic_order": "none"}, "notes_on_the_results": {"notes": ["Part of Si 3p lies far down, among the s bands, which pull its lower mark down to −13.2 eV, and can pull its centre too, which comes out at −6.21 eV, so neither is given as a value.", "The rest of the states lies in shells that aren't named, such as most elements' outer s, or in no orbital, as between the atoms. At the conduction-band bottom it is so large that the named shells are a poor description.", "The remaining notes are on the crystal's structure and ground state.", "Another structure of this formula is level with the crystal within the error of its estimate. The estimate rests on a stored DFT result in VASP's r²SCAN, shifted by a fit to the scale of our DFT code's r²SCAN. Only the shift depends on a structure that a learned potential relaxed."]}, "run_times": {"this_property": ["Our DFT code, r²SCAN single point with density of states (34 atoms, 10×10×10 k-mesh, 21×21×21 k-mesh for the density of states): 11 min on 16 vCPUs (Intel Xeon)."]}}